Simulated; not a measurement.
{"formula": "CsSnSe3", "space_group": "P-1", "property": "point defect", "of": {"defect": "I on Se's site", "site": ["Se", "2i", 0.3358, 0.2091, 0.9476]}, "method": {"name": "HSE06 supercell at one k-point, with the atoms held where r²SCAN+rVV10 left them after a search in PBEsol, and corrected for its size", "program": "VASP 6.6.1, with our DFT code for the band gap and the permittivities, our DFT code for the step to the valence-band top, and pydefect 0.10.1 for the correction", "known_error": "Twenty donors' levels were 0.13 eV from measured ones on average, but the eight deeper than 0.1 eV were 0.3 off and the worst 1.2. Any check of this hybrid's levels against measurement, here or in the notes, used r²SCAN's step from the supercell's highest filled level to the valence-band top. None was repeated with the hybrid's own step, which is used here. That step is calculated in our DFT code, and is taken to be the same in VASP."}, "notes": ["Charges from +1 to −1 were calculated, in a supercell of 50 atoms whose images lie 12.0 Å apart. There, at one mean-value k-point, away from Γ, VASP relaxed 14 defect structures with PBEsol, and then, with r²SCAN+rVV10, the best at each charge that the defect held. A relaxation stops, often at its first step in the second functional, once it is predicted to gain under 4 meV more in the first or 8 meV in the second, and that gain is counted. One that runs out of steps may have up to 50 meV left. The size correction (after Kumagai and Oba) uses a static permittivity of 6.0 to 12.9 by axis. Of three sites it is on the one that is lowest at a charge of +1, by 0.18 and 0.20 eV in PBEsol. Its other charges were started only there, and on another site its levels may differ.", "Only the nearest neighbours are listed, so longer bonds may be left out.", "The remaining notes are on the crystal's structure and ground state.", "The gap in r²SCAN+rVV10 is typically 20 to 30% too narrow, by our tests."], "caution": "Some of these results are doubtful; see the notes after them.", "structure": {"cell": {"a": 7.13, "b": 7.112, "c": 8.08, "alpha": 93.55, "beta": 115.83, "gamma": 109.27}, "sites": [["Cs", "2i", 0.231, 0.1892, 0.3693], ["Sn", "2i", 0.2236, 0.5143, 0.9271], ["Se", "2i", 0.1851, 0.6228, 0.6148], ["Se", "2i", 0.228, 0.6986, 0.2115], ["Se", "2i", 0.3358, 0.2091, 0.9476]], "relaxed_in": "r²SCAN+rVV10", "starting_structure": "a calculated one from the Materials Project"}, "values": {"host_band_gap_eV": 1.89, "stable_charges": [1, 0, -1], "transition_levels": [{"charges": "+1/0", "above_valence_band_eV": 1.59, "below_conduction_band_eV": 0.3}, {"charges": "0/-1", "above_valence_band_eV": 1.64, "below_conduction_band_eV": 0.25}]}, "ground_state": {"method": "r²SCAN+rVV10", "program": "our DFT code", "energy_above_hull_meV_per_atom": 0, "magnetic_order": "none"}, "notes_on_the_results": {"notes": ["VASP then ran HSE06 on four of the defect's structures and on the perfect cell, with the atoms held. Those are the states that were stable in r²SCAN or might become so, and the hybrid hasn't tested any other charge. The valence-band top is the perfect cell's highest level, moved by HSE06's own step from its k-point to the true top, and the gap of 1.9 eV is HSE06's by our DFT code. These values leave out spin–orbit coupling, which hardly changes the ground state's gap. The step from the perfect cell's highest filled level to the valence-band top is 0.06 eV, by two HSE06 runs in our DFT code on r²SCAN+rVV10's structures: the perfect supercell at its one k-point, and the crystal's own cell on a k-mesh. Having only one k-point shifts that level, usually downwards through the exact exchange, and counting the step from it cancels that error.", "As the Fermi level rises through the gap, the defect's charge goes from +1 to 0, then −1. (+1/0) lies 1.59 eV above the valence-band top and 0.30 eV below the conduction-band bottom. (0/−1) lies 1.64 eV above the valence-band top and 0.25 eV below the conduction-band bottom.", "Counting from the valence-band top, the study from r²SCAN+rVV10's energies, in the same gap, has (+1/0) at 1.37 eV; (0/−1) unsettled at 1.67 eV. That study's energy at a charge of 0 isn't plain r²SCAN's, whose self-interaction tends to spread a carrier. The trapped electron's energy is taken from its orbital, as calculated in the same structure without that carrier. Not all of that study's levels are settled.", "At a charge of +1, it has 2 Sn at 2.84 to 3.40 Å, where Se had 2 Sn at 2.54 to 2.77 Å, and lies 0.3 Å off the site. At a charge of 0, with one unpaired electron and 43% of the atoms' spin on one Sn and one Se, it has 2 Sn at 3.01 to 3.36 Å, 1 Se at 3.43 Å and 1 Cs at 3.62 Å, where Se had 2 Sn at 2.54 to 2.77 Å, 1 Se at 3.44 Å and 1 Cs at 3.67 Å, and lies 0.4 Å off the site. At a charge of −1, it has 2 Sn at 3.29 Å, 5 Se at 3.30 to 3.98 Å and 2 Cs at 3.66 to 3.82 Å, where Se had 2 Sn at 2.54 to 2.77 Å, 2 Se at 3.44 to 3.74 Å and 2 Cs at 3.67 to 3.79 Å, and lies 0.8 Å off the site.", "With self-interaction taken out, the study in r²SCAN traps an electron 0.52 eV from the conduction-band bottom, at a charge of 0. Methods can differ by half an eV or more on such a carrier, even on one structure.", "At a charge of −1 the extra electrons spread widely from each of the search's usual starting structures that settled in PBEsol, whose conduction band lies too low. So four distorted starting structures were relaxed again at a k-point where that band lies 0.27 eV higher. The lowest structure that kept those electrons localised was relaxed in r²SCAN+rVV10 at the usual k-point, and kept them there too.", "The charge 0 is stable by only 0.02 eV, which is within this method's error, so it may not be stable at all."]}, "run_times": {"this_property": ["Our DFT code, r²SCAN single point, 2 runs (10 atoms): 12 s (36 k-points) and 38 s (144 k-points) on 4 vCPUs (Intel Xeon 6975P-C).", "Our DFT code, r²SCAN single point with band energies, 4 runs (10 atoms): from 12 s (36 k-points, bands at 15 k-points) to 54 s (36 k-points, bands at 146 k-points) on 4 vCPUs (Intel Xeon), summing to 2.1 min.", "Our DFT code, HSE06 single point with band energies (10 atoms, 48 k-points, bands at 1 k-point): 1.9 min on 32 vCPUs (AMD EPYC).", "Our DFT code, r²SCAN DFPT Γ-point phonons, permittivity and Born charges with their ground state (10 atoms, 48 k-points, further k-points of its own for the field's response): 4.0 min on 4 vCPUs (AMD EPYC 9R45).", "pydefect, finite-size charge corrections, 27 runs: 2 to 3 s each on 4 vCPUs (AMD EPYC), summing to 72 s.", "Our DFT code, HSE06 single point of the perfect supercell for the step to the valence-band top (50 atoms, 1 k-point): 31 s on 16 vCPUs (Intel Xeon).", "Our DFT code, HSE06 single point with band edges for the step to the valence-band top (10 atoms, 80 k-points): 33 s on 16 vCPUs (Intel Xeon).", "Its runs, timed or not, include those on the perfect crystal, and the semilocal search for the defect's structures."]}}